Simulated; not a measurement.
{"formula": "ReSi", "space_group": "P2_13", "property": "orbital make-up of the electronic states", "method": {"name": "r²SCAN, with Löwdin's projections of the states", "program": "our DFT code", "known_error": "In our tests on 61 crystals, our DFT code and VASP agreed within 0.05 eV on a centre and 1 point on a share nine times in ten, but another choice of orbitals often changes a share by 10 to 60% of itself, and typically moves a centre by 0.1 eV, or by 0.3 for an early metal's d and 0.7 for a metal's p."}, "notes": ["Our DFT code projects the states on free atoms' orbitals, made orthogonal by Löwdin's method, and our own script averages over energy, so counts and shares are approximate.", "A shell's centre is the mean energy of the middle 80% of its filled states, over all its element's atoms, and its marks are the means around their 10% and 90% points. Its count includes its share of the bonds, so a formally empty shell has one too.", "Energies are from the Fermi level, and states are counted down to −12 eV, or −17 for Si 3p. A shell may have gaps between its marks, so its centre is a mean and needn't be a level. Weight in a distant band can pull a mark far out, and the centre too.", "Densities of states are of both spins, and are converged to about 5%, except beside narrow peaks and in dips. Those at the Fermi level are averaged over about 0.1 eV, so beside a steep edge they take in its tail.", "The rest of the states lies in shells that aren't named, such as most elements' outer s, or in no orbital, as between the atoms. Most metals' empty p shells aren't projected on, so their neighbours' counts and shares take in part of that weight.", "These states are calculated without spin–orbit coupling, which would split Re 5d."], "values": {"filled_shells": {"Re 5d": {"electrons_per_atom": 6.2, "centre_eV": -3.38, "lower_mark_eV": -7.2, "upper_mark_eV": -0.6}, "Si 3p": {"electrons_per_atom": 2.7, "centre_eV": -5.01, "lower_mark_eV": -9.3, "upper_mark_eV": -2.0}}, "states_at_the_fermi_level_per_eV_per_atom": 0.62, "mean_states_per_eV_per_atom_in_ranges_from_the_fermi_level": {"−1.5 to 0 eV": 0.56, "−0.3 to 0 eV": 0.61, "0 to 0.3 eV": 0.59, "0 to 1.5 eV": 0.33}, "shares_at_the_fermi_level_percent": {"Re 5d": 85, "Si 3p": 8, "the rest": 7}, "states_at_the_fermi_level_per_eV_per_atom_of_its_element": {"Re 5d": 1.05, "Si 3p": 0.1}}, "structure": {"cell": {"a": 4.768}, "sites": [["Re", "4a", 0.1157, 0.1157, 0.1157], ["Si", "4a", 0.4055, 0.4055, 0.4055]], "relaxed_in": "r²SCAN", "starting_structure": "a measured one from the Crystallography Open Database"}, "ground_state": {"method": "r²SCAN", "program": "our DFT code", "energy_above_hull_meV_per_atom": 52, "magnetic_order": "none"}, "notes_on_the_results": {"notes": ["Within 1.5 eV of the Fermi level the density of states, per eV and atom and averaged over about 0.1 eV, is highest (0.62) at −0.75 eV. Unaveraged, it is under 0.002, as in a gap or a very light band, from about +1.03 to +1.63 eV."]}, "run_times": {"this_property": ["Our DFT code, r²SCAN single point with density of states (8 atoms, 8×8×8 k-mesh, 14×14×14 k-mesh for the density of states): 47 s on 4 vCPUs (AMD EPYC)."]}}